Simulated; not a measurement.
{"formula": "CaNi2AsN", "space_group": "Cmcm", "property": "plasma frequency and Fermi velocity", "method": {"name": "r²SCAN", "program": "The DFT code and BoltzTraP2 26.3.1", "known_error": "In our tests on 28 metals, its plasma frequencies missed the measured ones by 13% in the median and were mostly too high, most of all in the magnets Fe and FeSn, at 1.7 and 2.6 times the measured."}, "notes": ["BoltzTraP2 interpolated the bands from 4260 irreducible k-points. The sums over the Fermi surface are at 300 K, without spin–orbit coupling. The plasma frequency is Drude's, unscreened. All electrons are taken to have one mean free path λ, which isn't calculated. Correlations that make electrons heavier are left out.", "These are the figures of the magnetic order that is given, and can change much with that order.", "The remaining notes are on the crystal's structure and ground state.", "r²SCAN can give a metal moments that are too large, or that the real one lacks, and can choose the wrong order."], "caution": "The crystal's structure or ground state is in some doubt; see the notes after the results.", "values": {"plasma_frequency_eV": 2.14, "rms_fermi_velocity_1e5_m_per_s": 2.2, "resistivity_times_mean_free_path_1e-16_ohm_m2": 26.1, "lowest_plasma_frequency_eV": 1.67, "highest_plasma_frequency_eV": 2.76, "resistivity_times_mean_free_path_along_best_axis_1e-16_ohm_m2": 17.2, "resistivity_times_mean_free_path_along_worst_axis_1e-16_ohm_m2": 39.3}, "structure": {"cell": {"a": 3.65, "b": 11.163, "c": 6.725}, "sites": [["Ca", "4c", 0, 0.4642, 0.25], ["Ni", "8f", 0, 0.1592, 0.0539], ["As", "4c", 0, 0.7345, 0.25], ["N", "4a", 0, 0, 0]], "relaxed_in": "r²SCAN", "starting_structure": "a calculated one from the Alexandria database"}, "ground_state": {"method": "r²SCAN", "program": "dft", "energy_above_hull_meV_per_atom": 30, "magnetic_order": "antiferromagnetic"}, "notes_on_the_results": {"notes": ["The plasma frequency is 2.76 eV along b, 1.82 along c and 1.67 along a, with a root mean square of 2.14. On their own k-mesh, these sums have 0.50 states per eV and atom at the Fermi level.", "The resistivity times λ is 17.2 × 10⁻¹⁶ Ω m² along b, 32.2 along c and 39.3 along a, with a harmonic mean of 26.1.", "The remaining notes are on the crystal's structure and ground state.", "In its magnetic order, a distortion strains the crystal by up to 0.2% and shifts atoms by up to 0.02 Å, which is averaged out in the structure that is given."]}, "run_times": {"this_property": ["r²SCAN single point with band energies, 23 runs (20 atoms, 400 k-points, spin-polarised): from 68 s (bands at 87 k-points) to 4.1 min (bands at 388 k-points) on 16 vCPUs (AMD EPYC), summing to 57 min.", "BoltzTraP2, band interpolation and Boltzmann transport, 4 runs (20 atoms): from 4 s (20 bands, 220 irreducible k-points) to 16 s (20 bands, 1,526 irreducible k-points) on 4 vCPUs (AMD EPYC), summing to 32 s.", "BoltzTraP2, band interpolation and Boltzmann transport (20 atoms, 20 bands, 4,260 irreducible k-points): 69 s on 32 vCPUs (AMD EPYC).", "Together these used 16 vCPU-hours."]}}